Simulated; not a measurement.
{"formula": "RbBa2P5O15", "space_group": "Pc", "property": "the band gap in LAK, TASK, mTASK or HLE17, semilocal stand-ins for a hybrid", "method": {"name": "a meta-GGA made for gaps, starting from the crystal as relaxed in r²SCAN", "program": "VASP 6.6.1", "settings": {"functional": "mTASK"}, "run_in": "mTASK", "in_general": "Each meta-GGA is self-consistent on the ground state's structure and magnetic order, without spin–orbit coupling. Against measured gaps, our mean signed errors for s–p semiconductors and for insulators over 4.5 eV were: TASK +0.1 and −0.5 eV, mTASK +0.4 and +0.5, LAK −0.2 and −2.4, HLE17 −0.3 and −1.7, and r²SCAN −0.6 and −2.5. All were low for oxides with empty d shells, and TASK averaged −0.7 in oxides and fluorides. VASP gives the levels, and our own scripts find the band edges. Any check in GPAW calls Libxc through a wrapper of our own for LAK and HLE17, and makes some of its PAW files afresh."}, "structure": {"cell": {"a": 8.716, "b": 7.334, "c": 13.935, "beta": 128.48}, "sites": [["Rb", "2a", 0, 0.1412, 0.0004], ["Ba", "2a", 0.1829, 0.3402, 0.3788], ["Ba", "2a", 0.5922, 0.3707, 0.2904], ["P", "2a", 0.0921, 0.3933, 0.6082], ["P", "2a", 0.3924, 0.158, 0.985], ["P", "2a", 0.4161, 0.152, 0.7836], ["P", "2a", 0.7601, 0.3456, 0.6195], ["P", "2a", 0.8058, 0.0494, 0.1866], ["O", "2a", 0.1987, 0.455, 0.1986], ["O", "2a", 0.2353, 0.2242, 0.646], ["O", "2a", 0.2953, 0.013, 0.4789], ["O", "2a", 0.3289, 0.2117, 0.8533], ["O", "2a", 0.361, 0.3239, 0.0338], ["O", "2a", 0.4242, 0.049, 0.2773], ["O", "2a", 0.5777, 0.3591, 0.4899], ["O", "2a", 0.5896, 0.2674, 0.8291], ["O", "2a", 0.621, 0.1231, 0.0555], ["O", "2a", 0.7587, 0.1634, 0.6816], ["O", "2a", 0.8112, 0.1244, 0.2882], ["O", "2a", 0.8167, 0.4961, 0.7075], ["O", "2a", 0.9364, 0.2987, 0.616], ["O", "2a", 0.979, 0.0825, 0.1922], ["O", "2a", 0.9947, 0.435, 0.4769]], "relaxed_in": "r²SCAN", "starting_structure": "a measured one from the Crystallography Open Database"}, "values": {"band_gap_in_mTASK_in_eV": 8.79, "excess_of_the_least_direct_gap_over_the_band_gap_in_mTASK_in_eV": 0.03}, "notes_on_the_results": {"notes": ["Band gap in mTASK, by VASP, on the structure that r²SCAN gave: 8.79 eV, indirect, from the zone-boundary point k = (0.5, 0.5, 0) to Γ. The least direct gap is 8.82 eV, at Γ. Here k is in the reciprocal axes of the conventional cell.", "Band gap in r²SCAN itself, by our DFT code in the ground state: 6.00 eV, indirect, from the zone-boundary point k = (0.5, 0.5, 0) to Γ."]}, "run_times": {"this_calculation": ["VASP, mTASK ground state and band-edge search (46 atoms, 18 k-points): 39 min on 16 vCPUs (AMD EPYC)."]}}